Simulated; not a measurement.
{"material": "amorphous Al₀.₆Nb₀.₄O₁.₉ on GaAs", "family": "amorphous insulators on silicon, germanium and other cubic channels", "design": {"channel": "GaAs", "host": "Al", "guest": "Nb", "share": 0.4, "nitrogen": 0}, "what": "one cell of amorphous Al₀.₆Nb₀.₄O₁.₉", "formula": "Al23Nb15O72", "method": "Quenched from the melt with the learned potential PET-MAD, which also gave the vibrations, and relaxed with its cell in r²SCAN (our DFT code). The gap with vibrations is from one snapshot, so its difference from the gap at rest is noisy. A gap is at Γ. It passes over one filled level for every 20 anions, and up to as many empty ones that are spread over fewer than ten atoms. The number of empty levels that are passed over is 2 in r²SCAN, 2 in HSE06, and in dielectric-dependent PBE0 2 at rest and 4 in the snapshot. So those four gaps may not all end on the same level. With 2 empty levels passed over in each, and the same filled ones, the gaps would be 3.91, 5.04, 6.43 and 5.59 eV. Our DFT code is version 0.2.0, and VASP is version 6.6.1, in our patched build r10. PET-MAD gives forces in two ways, as the gradient of its energy and by a quicker direct prediction, which needn't agree with it. This cell was quenched with the gradient, and the glasses in the method's own check against measurements with the direct forces. The optical permittivity is from r²SCAN in VASP.", "check_against_measurements": {"summary": "This method failed its check, against internal photoemission from one group on 12 channels and photoemission from seven groups on silicon. Between channels, a change in the insulator's conduction edge over the channel's valence edge was 0.68 eV off (root mean square), where 0.5 was allowed and predicting no change gives 0.70. A change of insulator was 0.69 eV off for electrons, against 0.64, and 0.87 for holes, against 0.92. Without silica, both were about twice as far off as predicting no change. Against internal photoemission, the conduction edges of insulators other than silica lay 0.5 eV too low on silicon, on average, and 0.5 eV too high on germanium. Barriers for holes were 0.7 eV too high on average, and Al₂O₃'s and HfO₂'s on silicon 0.9 to 2.3 eV too high. Nine of the alloy channels weren't compared, SiGe among them. The channel's gap, which the barrier for electrons subtracts, is unchecked, as are the density, the permittivity and the bonds.", "properties": {}}, "caveats": ["By our own rule, a cell is partly crystallised if its cations' strongest Bragg peak is over half a perfect crystal's. Glassy ones have 0.15 to 0.4 of it, and some lie between.", "The hybrid's gaps of these glasses can miss those of real films by about 2 eV either way. Silica's is 9.9 eV against a measured 8.9 (Afanas'ev and Stesmans, 2000)."], "quench_ps": 13.8, "partly_crystallised": false, "density_g_cm3": 3.32, "optical_permittivity_zz": 3.187, "gap_ev": {"r2scan": 3.905, "hse06": 5.041, "dielectric_dependent_pbe0": 6.432, "dielectric_dependent_pbe0_with_vibrations": 5.922}, "cations": {"Al": {"anions_around": 4.217, "median_bond_angstrom": 1.771}, "Nb": {"anions_around": 5.267, "median_bond_angstrom": 1.923}}, "largest_force_left_ev_angstrom": 0.021, "structure_from_learned_potential": {"lattice_angstrom": [[11.654, 0.0, 0.0], [0.0, 11.654, 0.0], [0.0, 0.0, 11.654]], "sites_fractional": [["Al", 0.8424, 0.8174, 0.0976], ["O", 0.729, 0.725, 0.0639], ["O", 0.8826, 0.7949, 0.2407], ["Al", 0.9873, 0.5018, 0.9755], ["O", 0.1149, 0.1982, 0.0641], ["O", 0.1055, 0.8862, 0.6219], ["O", 0.5079, 0.9424, 0.4735], ["Nb", 0.6841, 0.6885, 0.6469], ["O", 0.6885, 0.1984, 0.7457], ["O", 0.5978, 0.5795, 0.9512], ["O", 0.3253, 0.7992, 0.558], ["O", 0.1138, 0.1577, 0.4849], ["O", 0.647, 0.578, 0.5275], ["O", 0.3944, 0.456, 0.6308], ["Nb", 0.372, 0.4146, 0.4822], ["Al", 0.0594, 0.7584, 0.9233], ["O", 0.8278, 0.3589, 0.1862], ["O", 0.1002, 0.6096, 0.9431], ["Al", 0.9735, 0.1108, 0.464], ["Al", 0.1068, 0.1121, 0.9363], ["O", 0.2382, 0.0823, 0.6583], ["Al", 0.1024, 0.5704, 0.7799], ["Al", 0.02, 0.3119, 0.7781], ["O", 0.4325, 0.5523, 0.4202], ["Nb", 0.6693, 0.0067, 0.2215], ["O", 0.4872, 0.9692, 0.9121], ["O", 0.8862, 0.2434, 0.7693], ["O", 0.8807, 0.9062, 0.6933], ["O", 0.6192, 0.8359, 0.2331], ["Nb", 0.9983, 0.8422, 0.3362], ["Nb", 0.1537, 0.2899, 0.1859], ["O", 0.0993, 0.1885, 0.8064], ["O", 0.6275, 0.5839, 0.2622], ["O", 0.9437, 0.799, 0.9976], ["Al", 0.4706, 0.8646, 0.1795], ["Al", 0.5846, 0.4286, 0.9555], ["O", 0.2752, 0.3982, 0.1512], ["Nb", 0.5955, 0.5029, 0.3951], ["O", 0.0502, 0.5382, 0.6354], ["O", 0.3748, 0.819, 0.2953], ["O", 0.2171, 0.4269, 0.8935], ["Nb", 0.3639, 0.7283, 0.7105], ["Al", 0.894, 0.5169, 0.6057], ["O", 0.4107, 0.7505, 0.8716], ["O", 0.7378, 0.4132, 0.392], ["Al", 0.6495, 0.9539, 0.4998], ["Al", 0.2526, 0.1388, 0.4279], ["Nb", 0.5785, 0.0907, 0.8508], ["Nb", 0.3222, 0.9166, 0.9244], ["O", 0.4928, 0.7243, 0.1046], ["Al", 0.0884, 0.426, 0.5368], ["O", 0.3459, 0.2297, 0.5143], ["O", 0.5929, 0.3797, 0.0957], ["Nb", 0.3464, 0.4296, 0.7971], ["Al", 0.741, 0.6368, 0.9392], ["Al", 0.4689, 0.6575, 0.9736], ["O", 0.8544, 0.5548, 0.9782], ["Al", 0.3831, 0.8792, 0.4348], ["O", 0.9746, 0.9923, 0.3747], ["O", 0.718, 0.3695, 0.9169], ["O", 0.4891, 0.3891, 0.8487], ["O", 0.7494, 0.0203, 0.8538], ["O", 0.5155, 0.3598, 0.4136], ["O", 0.3076, 0.2888, 0.7447], ["O", 0.5144, 0.0116, 0.1889], ["O", 0.08, 0.3146, 0.6377], ["O", 0.5854, 0.1828, 0.97], ["O", 0.5081, 0.6813, 0.6756], ["O", 0.338, 0.8779, 0.0919], ["O", 0.7257, 0.0482, 0.5929], ["O", 0.9607, 0.1006, 0.6174], ["O", 0.3163, 0.8883, 0.7453], ["Nb", 0.9752, 0.7982, 0.6412], ["O", 0.076, 0.4392, 0.0802], ["O", 0.2481, 0.0529, 0.93], ["Nb", 0.2285, 0.5157, 0.0487], ["O", 0.9877, 0.763, 0.4723], ["O", 0.6897, 0.1658, 0.1966], ["O", 0.7199, 0.7, 0.8024], ["O", 0.2407, 0.6483, 0.137], ["O", 0.826, 0.1878, 0.0077], ["O", 0.2121, 0.4296, 0.4553], ["O", 0.7946, 0.4437, 0.6863], ["O", 0.7871, 0.9624, 0.0958], ["O", 0.2351, 0.1943, 0.2868], ["O", 0.135, 0.8269, 0.2581], ["O", 0.7169, 0.9946, 0.3705], ["O", 0.8727, 0.2064, 0.4071], ["Al", 0.2624, 0.7868, 0.1925], ["Al", 0.1065, 0.1602, 0.6473], ["O", 0.9472, 0.4438, 0.4744], ["O", 0.1884, 0.8288, 0.9309], ["O", 0.0333, 0.7156, 0.7749], ["O", 0.036, 0.3337, 0.2866], ["Al", 0.3579, 0.1763, 0.6595], ["O", 0.4748, 0.1203, 0.7306], ["Al", 0.8478, 0.0442, 0.9769], ["Al", 0.2476, 0.9364, 0.6099], ["Nb", 0.8765, 0.349, 0.3443], ["Al", 0.762, 0.3311, 0.7786], ["O", 0.2593, 0.6002, 0.7449], ["O", 0.6829, 0.8244, 0.5749], ["O", 0.8514, 0.6624, 0.6137], ["O", 0.2779, 0.9891, 0.4587], ["Al", 0.6273, 0.7001, 0.1715], ["O", 0.9863, 0.0269, 0.9338], ["O", 0.0088, 0.4486, 0.8339], ["Nb", 0.8172, 0.0881, 0.7113], ["Nb", 0.723, 0.2825, 0.0867], ["O", 0.3727, 0.543, 0.9669]]}, "structure_after_r2scan": {"lattice_angstrom": [[11.747, -0.124, -0.071], [-0.124, 11.863, 0.121], [-0.071, 0.121, 11.365]], "sites_fractional": [["Al", 0.8427, 0.82, 0.0895], ["O", 0.7264, 0.7298, 0.0616], ["O", 0.8868, 0.7966, 0.2352], ["Al", 0.977, 0.4979, 0.9814], ["O", 0.1201, 0.2011, 0.0672], ["O", 0.1047, 0.8914, 0.6245], ["O", 0.5109, 0.9418, 0.4737], ["Nb", 0.6877, 0.6829, 0.6406], ["O", 0.6865, 0.1937, 0.7397], ["O", 0.5965, 0.5779, 0.9568], ["O", 0.32, 0.8085, 0.5564], ["O", 0.1136, 0.1573, 0.485], ["O", 0.6436, 0.5682, 0.5299], ["O", 0.396, 0.4611, 0.6303], ["Nb", 0.371, 0.4174, 0.4772], ["Al", 0.0576, 0.7554, 0.9209], ["O", 0.8301, 0.3541, 0.1845], ["O", 0.089, 0.6091, 0.9518], ["Al", 0.9744, 0.1097, 0.4599], ["Al", 0.1098, 0.1113, 0.943], ["O", 0.2341, 0.0873, 0.6654], ["Al", 0.1078, 0.5612, 0.786], ["Al", 0.0148, 0.3102, 0.7811], ["O", 0.4347, 0.5464, 0.4082], ["Nb", 0.6717, 0.0015, 0.2188], ["O", 0.4867, 0.9698, 0.9115], ["O", 0.8827, 0.2382, 0.7665], ["O", 0.8815, 0.9012, 0.6954], ["O", 0.6202, 0.8318, 0.2377], ["Nb", 0.0011, 0.8485, 0.3316], ["Nb", 0.1548, 0.2961, 0.1871], ["O", 0.0946, 0.1898, 0.8116], ["O", 0.6327, 0.5799, 0.2597], ["O", 0.9377, 0.7965, 0.9845], ["Al", 0.4729, 0.8583, 0.1817], ["Al", 0.5886, 0.4288, 0.9554], ["O", 0.274, 0.4058, 0.1476], ["Nb", 0.6011, 0.4923, 0.3924], ["O", 0.0537, 0.531, 0.6386], ["O", 0.3737, 0.8197, 0.2996], ["O", 0.2021, 0.4563, 0.8711], ["Nb", 0.3693, 0.7358, 0.7071], ["Al", 0.8982, 0.5158, 0.6049], ["O", 0.4128, 0.7526, 0.8738], ["O", 0.739, 0.4082, 0.3913], ["Al", 0.6521, 0.9462, 0.4968], ["Al", 0.2533, 0.1464, 0.4329], ["Nb", 0.5787, 0.0905, 0.8512], ["Nb", 0.3207, 0.9165, 0.923], ["O", 0.4924, 0.7197, 0.1087], ["Al", 0.0886, 0.4249, 0.5355], ["O", 0.3415, 0.2377, 0.5226], ["O", 0.5966, 0.3723, 0.0969], ["Nb", 0.3472, 0.4394, 0.7932], ["Al", 0.7401, 0.6356, 0.9438], ["Al", 0.4685, 0.6547, 0.975], ["O", 0.8471, 0.5521, 0.9918], ["Al", 0.3816, 0.8887, 0.4356], ["O", 0.979, 0.9969, 0.3657], ["O", 0.715, 0.3657, 0.9112], ["O", 0.486, 0.3963, 0.8506], ["O", 0.7523, 0.0216, 0.8562], ["O", 0.5121, 0.3563, 0.4147], ["O", 0.3004, 0.2977, 0.7561], ["O", 0.5183, 0.0031, 0.1839], ["O", 0.0749, 0.3121, 0.6371], ["O", 0.5934, 0.1752, 0.9759], ["O", 0.5114, 0.69, 0.6706], ["O", 0.3413, 0.872, 0.091], ["O", 0.721, 0.0416, 0.5932], ["O", 0.9596, 0.0965, 0.6173], ["O", 0.3217, 0.895, 0.7451], ["Nb", 0.9765, 0.7994, 0.642], ["O", 0.0753, 0.4366, 0.0819], ["O", 0.2459, 0.0484, 0.9337], ["Nb", 0.2229, 0.5237, 0.0461], ["O", 0.9884, 0.768, 0.4704], ["O", 0.6931, 0.1595, 0.1993], ["O", 0.7214, 0.6912, 0.8], ["O", 0.2393, 0.6496, 0.1388], ["O", 0.8299, 0.1909, 0.007], ["O", 0.2117, 0.4305, 0.453], ["O", 0.7964, 0.4361, 0.6776], ["O", 0.7876, 0.9616, 0.0945], ["O", 0.2407, 0.2061, 0.2898], ["O", 0.1367, 0.8303, 0.2548], ["O", 0.7261, 0.9861, 0.3691], ["O", 0.8715, 0.205, 0.4109], ["Al", 0.2625, 0.7861, 0.1945], ["Al", 0.1027, 0.1611, 0.6502], ["O", 0.9495, 0.4471, 0.47], ["O", 0.1872, 0.8255, 0.9287], ["O", 0.0382, 0.7088, 0.771], ["O", 0.0365, 0.3287, 0.2911], ["Al", 0.3494, 0.1866, 0.6721], ["O", 0.4683, 0.135, 0.7415], ["Al", 0.8507, 0.0502, 0.9801], ["Al", 0.2459, 0.9439, 0.6126], ["Nb", 0.8786, 0.346, 0.3451], ["Al", 0.7608, 0.3249, 0.7721], ["O", 0.2657, 0.6121, 0.7352], ["O", 0.6907, 0.8161, 0.5627], ["O", 0.8542, 0.6575, 0.611], ["O", 0.2832, 0.9999, 0.4612], ["Al", 0.6285, 0.7005, 0.1739], ["O", 0.9892, 0.0275, 0.9496], ["O", 0.9942, 0.4417, 0.8404], ["Nb", 0.8156, 0.0857, 0.7093], ["Nb", 0.7222, 0.2758, 0.0855], ["O", 0.3681, 0.543, 0.9646]]}, "run_times": ["r²SCAN and HSE06 on the channel's crystal in our DFT code (8 atoms): 46 s on 16 vCPUs (Intel Xeon).", "melt and quench of the insulator on the channel with PET-MAD, 10 runs (239 atoms): 715 to 1,659 s each on 16 vCPUs (AMD EPYC, Intel Xeon).", "r²SCAN relaxation of the stack in our DFT code, 10 runs (239 atoms): 242 to 901 s each on 16 vCPUs (Intel Xeon).", "melt, quench and vibrations of the glass with PET-MAD, on its energy's gradient, 6 runs (110 atoms): 4,054 to 4,277 s each on 4 vCPUs (AMD EPYC).", "r²SCAN relaxation of the glass in our DFT code, 6 runs (110 atoms): 140 to 361 s each on 16 vCPUs (AMD EPYC, Intel Xeon).", "levels of the glass in our DFT code, once with HSE06 and twice with dielectric-dependent PBE0, 6 runs (110 atoms): 184 to 586 s each on 16 vCPUs (AMD EPYC, Intel Xeon)."]}